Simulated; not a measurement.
{"material": "amorphous Ti₅₅Hf₄₅ oxide", "nominal_atomic_percent": {"Hf": 15.0, "O": 66.67, "Ti": 18.33}, "how_its_cells_were_made": "The learned potential PET-MAD-S 1.6 cooled 6 melts of about 100 atoms (starting temperature 3700 to 4200 K) at 82 to 93 K/ps, with its pressure corrected to DFT's, to 45% of their starting temperature, and then to 300 K in a few ps. VASP, in r²SCAN+rVV10 without spin, then relaxed each glass's atoms and volume at 0 K. Springs kept the hot anions from pairing. So fast a quench leaves more disorder than a real glass has, and the composition may really crystallise or unmix.", "cell": "Number 4 of 5. One cell's values scatter about the glass's.", "atoms_in_the_cell": {"Hf": 15, "O": 66, "Ti": 18}, "structure": {"method": "A learned potential's quench, last relaxed in r²SCAN+rVV10 by our DFT code.", "cubic_cell_side_angstrom": 10.46, "positions_angstrom": {"Hf": [[0.39, 1.88, 4.91], [9.05, 3.76, 8.99], [8.03, 7.3, 2.91], [3.78, 2.24, 7.23], [1.84, 0.27, 1.97], [3.96, 7.12, 0.68], [8.05, 0.15, 3.15], [0.32, 7.09, 0.62], [1.28, 4.24, 7.04], [1.48, 0.01, 7.5], [4.66, 9.42, 8.39], [4.96, 9.93, 1.92], [8.58, 4.88, 6.02], [1.3, 5.22, 3.38], [0.16, 8.55, 5.03]], "O": [[2.79, 3.68, 8.37], [1.0, 8.38, 6.97], [3.57, 7.69, 5.0], [3.03, 9.04, 1.57], [5.12, 5.3, 4.16], [4.12, 7.3, 8.62], [7.91, 5.73, 4.29], [3.7, 1.16, 1.63], [1.7, 2.11, 6.59], [0.47, 0.02, 5.72], [6.03, 6.77, 0.01], [5.56, 9.31, 6.49], [7.85, 4.17, 0.09], [5.06, 9.01, 0.09], [5.68, 0.64, 8.94], [10.0, 6.53, 5.75], [7.18, 5.56, 2.04], [2.05, 4.39, 5.1], [2.42, 5.98, 7.33], [7.28, 3.52, 5.03], [5.66, 2.99, 0.53], [2.95, 4.08, 2.91], [5.56, 6.61, 6.43], [10.36, 3.91, 2.78], [2.61, 9.21, 8.75], [0.94, 1.31, 0.48], [1.35, 7.06, 4.3], [6.45, 0.88, 1.87], [5.47, 4.82, 8.77], [1.38, 1.59, 3.31], [10.46, 0.11, 8.77], [10.15, 3.67, 5.68], [9.14, 8.92, 3.62], [8.93, 1.36, 4.51], [8.22, 9.8, 10.12], [6.92, 8.89, 2.02], [8.26, 1.84, 9.7], [5.23, 3.13, 3.18], [8.79, 8.63, 6.49], [10.01, 5.19, 7.8], [8.15, 0.72, 7.12], [4.28, 4.13, 6.38], [6.76, 8.72, 8.52], [0.1, 7.45, 9.08], [7.88, 3.21, 2.39], [0.36, 2.96, 8.7], [7.91, 6.47, 7.39], [2.59, 3.45, 0.55], [4.66, 7.57, 2.64], [10.17, 5.09, 0.24], [9.9, 6.37, 2.49], [3.57, 0.13, 6.81], [5.71, 1.74, 6.6], [6.58, 0.59, 4.57], [0.35, 9.23, 0.94], [3.81, 1.97, 5.05], [2.15, 6.63, 2.06], [6.81, 8.0, 4.61], [2.17, 6.82, 10.17], [1.46, 9.39, 3.57], [4.24, 9.92, 3.82], [7.98, 3.45, 7.4], [2.83, 1.23, 8.86], [8.98, 0.94, 1.6], [4.47, 5.15, 1.01], [8.57, 7.44, 0.7]], "Ti": [[9.13, 4.69, 1.72], [2.7, 8.05, 3.36], [7.11, 8.31, 0.06], [7.03, 8.05, 6.61], [9.96, 0.12, 0.06], [3.89, 3.75, 4.53], [1.88, 2.52, 9.69], [7.37, 2.2, 0.94], [7.37, 1.82, 5.88], [7.44, 0.35, 8.71], [4.03, 3.14, 1.59], [4.44, 5.67, 7.54], [6.68, 4.34, 3.47], [4.85, 0.28, 5.31], [6.03, 4.9, 0.04], [9.66, 7.19, 7.45], [5.15, 7.09, 4.52], [2.07, 7.47, 8.41]]}}, "density": {"method": "The volume that VASP's r²SCAN+rVV10 gave after the learned potential's quench.", "known_error": "It was 4% from the measured density (root mean square) in 45 oxide glasses and dense films.", "g_per_cm3": 6.67}, "thermal_conductivity": {"method": "Calculated by the harmonic theory of Allen and Feldman, in r²SCAN+rVV10 without spin, by our plane-wave PAW DFT code. That relaxed the cell's atoms again at its volume, to 0.003 eV/Å, and found its force constants by perturbation theory, at 500 eV and Γ. They were interpolated to 4×4×4 wavevectors, with the long-ranged forces of the Born charges. A mode's diffusivity sums its couplings to the others by the heat flux, and we gave that sum's delta function a Gaussian's standard deviation of 1.2 meV, which is four spacings of the lower half of the modes. The modes have Bose–Einstein statistics, and the structure is frozen at every temperature. Anharmonicity, the long free paths of sound waves, any electrons' heat and a film's interfaces are left out.", "known_error": "It usually reads low, and it failed its check on films. For about 55 bulk oxide glasses at room temperature, it gave a median 0.8 of the measured value, and 0.65 to 1.1 for eight in ten. About a quarter of those were measured as diffusivities, which we multiplied by our own heat capacities. For 19 oxide and nitride films the median was 0.8 too, but that range was 0.5 to 1.6, and it predicted the changes between one laboratory's films no better than assuming none. In–Zn and In–Ga–Zn oxides read 0.45 to 0.75, and no oxide of Hf or Zr could be checked. Other temperatures are nearly unchecked, and the cold values can be much lower still, as Si₃N₄'s was at 100 K.", "at_300_k_w_per_m_k": 0.941, "along_x_y_and_z_at_300_k_w_per_m_k": [0.936, 0.942, 0.947], "by_temperature_w_per_m_k": {"100 K": 0.406, "150 K": 0.599, "200 K": 0.749, "250 K": 0.861, "300 K": 0.941, "400 K": 1.04, "500 K": 1.1, "600 K": 1.14}}, "dielectric_response": {"method": "Perturbation theory in r²SCAN+rVV10 by our DFT code, on a shifted 2×2×2 mesh, with the ions' part from the harmonic modes at Γ. One soft mode can dominate that part in a cell.", "known_error": "These weren't themselves checked against measurements. In 356 oxide cells both constants were a median 2% above those of a method in VASP, whose static constant erred by about 25% against measured oxides. That one was 1.6 to 1.8 times too high for five of nine films with much La or Zr, and only 0.4 to 0.6 of the four highest measured constants, those of Nb₂O₅, SrTa₂O₆, LaLuO₃ and a bismuth borate.", "electronic_dielectric_constant": 5.05, "static_dielectric_constant": 23.9, "mean_born_charges_e": {"Hf": 5.2, "O": -2.55, "Ti": 5.02}}, "notes_on_the_results": {"remarks": ["One melt gave no relaxation. The relaxation stalled."]}, "run_times": ["r²SCAN+rVV10 relaxation, perturbation theory with a field and Allen–Feldman sums in our DFT code (99 atoms): 1,157 s on 16 vCPUs (AMD EPYC)."]}